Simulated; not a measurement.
{"formula": "WRhPt2", "space_group": "Pmmn", "property": "Bader charges", "method": {"name": "r²SCAN, with Bader's analysis of the density", "program": "our DFT code", "known_error": "In our tests on over 100 crystals, our DFT code's and VASP's mean charges of an element differed by 0.01 e in the median, and by about 0.3 e at most, in perchlorates, where our DFT code's match a calculation with all the electrons."}, "notes": ["A Bader charge is not an oxidation state: in a salt it's usually smaller, and in an alloy it also counts how the atoms share the space.", "Our own script averages the atoms' charges, and gives any maximum of the density on a bond between two like atoms of a non-metal or metalloid to those atoms.", "Electrons between the atoms, as in an electride, count as an atom's unless the density has a maximum there.", "The values leave out spin–orbit coupling."], "values": {"mean_charges_e": {"W": 1.33, "Rh": -0.2, "Pt": -0.56}, "mean_basin_volumes_Å3": {"W": 12.7, "Rh": 14.0, "Pt": 16.3}}, "structure": {"origin_choice": 2, "cell": {"a": 4.48, "b": 5.477, "c": 4.829}, "sites": [["W", "2a", 0.25, 0.25, 0.1556], ["Rh", "2b", 0.25, 0.75, 0.1491], ["Pt", "4e", 0.25, 0.5006, 0.6644]], "relaxed_in": "r²SCAN", "starting_structure": "a calculated one from the Alexandria database"}, "ground_state": {"method": "r²SCAN", "program": "our DFT code", "energy_above_hull_meV_per_atom": 0, "magnetic_order": "none"}, "run_times": {"this_property": ["Our DFT code, r²SCAN single point with Bader charges (8 atoms, 756 k-points): 35 s on 4 vCPUs (AMD EPYC)."]}}